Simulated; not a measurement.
{"film": "amorphous In–Ga–Zn oxide (In:Ga:Zn = 3:1:2)", "defect": "an oxygen vacancy", "method": "Plane-wave PAW DFT in VASP 6.6.1, with the potentials In_d, Ga_d_GW, Zn, O and H, at 450 eV, in a periodic amorphous cell of about 72 metal atoms, made self-consistent at the one k-point (¼, ¼, ¼). Each run begins with a rough one in PBEsol, which in a charged cell gives a BRMIX warning, as it starts from neutral atoms. Every run is a single point at a structure that r²SCAN relaxed in our DFT code, in a cell that a learned potential had quenched. A defect's structure is a minimum from a search about one site. It needn't be the lowest there, nor its charge the stable one. The cell has one defect for about 100 O, and a uniform background cancels any charge. Its O are matched to the perfect film's by the least movement, which also names any vacant site, and a distance from the defect is from the nearest of that site and its H. r²SCAN and LAK are meta-GGAs, and HSE06 is a screened hybrid. A quadrupole coupling, as NMR sees it, is C_Q = eQV_zz/h, where V_zz is the largest principal value in size of the electric field gradient at the nucleus, with the atoms at rest and no spin. η is that tensor's asymmetry, from 0 to 1, and near 1 the sign of C_Q means little. Q is 2.85783 for ²H, −25.58 for ¹⁷O, 772 for ¹¹⁵In, 107 for ⁷¹Ga and 122 for ⁶⁷Zn, in mb (Pyykkö, Mol. Phys. 116, 1328, 2018), the last good to 8%. The cores are frozen, so their polarisation is left out. The atoms described are any H, any hydroxyl's O, the nearest metal to any H on metal and, where electrons are trapped, the nearby metal or pair of metals whose spheres gain most s electrons in r²SCAN. Beside an H, those must also match the metals that hold the electrons in our DFT code. If that leaves no O or no metal, the most changed one is added, which is that within 4 Å whose 1s level the defect moves most, up or down. In, Ga and Zn count as bonded to O within 2.65, 2.35 and 2.5 Å, and to H within 2.45, 2.2 and 2.25, and H to O within 1.3.", "film's_making": "The film is modelled by 7 cubic, periodic and stoichiometric cells of 168 atoms, with no surface and no hydrogen of their own. A learned potential cooled each from a melt, at 10 K/ps from 1,900 to 700 K, at no pressure. 1 more of this film's cells was dropped for beginning to crystallise. r²SCAN relaxed the cells to zero pressure, though a cube keeps a shear stress of about 1 GPa, and aged them: it put a vacancy (neutral, and +2) or a proton at each O, or a hydride beside each metal atom, relaxed, undid that and relaxed again, and kept any form that was over 0.04 eV lower with no O–O or metal–metal bond. A wider search can still find lower ones. A sputtered or ALD film isn't made so, and its structure may differ.", "known_errors": "Against PySCF's r²SCAN with all electrons in 11 small molecules, the gradients at In, Ga and Zn were on average 10 to 12% too small with the usual potentials, and 2 to 4% with semicore ones, which free the next s and p shells. With either they were about 4% too small at O, and 3% too large at H. In four cells of amorphous InGaZnO₄, semicore potentials raised In's by 10%, Ga's by 9% and Zn's by 4%. No value here is corrected for that. In five defects' cells with the usual potentials, a cutoff of 600 eV or four k-points moved an element's in r²SCAN by under 1% on average. No larger cell was tried, and no second code has repeated a film.", "lab_check": "Against seven measured couplings of Zn, Ga and O in crystalline oxides and hydroxides, r²SCAN's median miss was 20%, which misses our bar of 15%, LAK's 20% and HSE06's 18%. r²SCAN's were 20 to 26% too small at three Ga, 43% at the one Zn, and up to 17% too large at three O. With semicore potentials, which we tried afterwards, its median miss was 18%. We found none at In or H, or in a film.", "series": "Quadrupole couplings: oxygen vacancies in amorphous In–Ga–Zn oxide (In:Ga:Zn = 3:1:2)", "cell": {"name": "cell 2, site 143", "atoms_with_no_defect": "In36 Ga12 Zn24 O96", "side_Å": 12.87, "film's_density_g/cm³": 6.19}, "charge": "+2", "metals_about_the_vacant_site_in_the_perfect_film": "In3Zn", "atoms_within_4_Å_of_the_defect_or_described_below,_by_their_numbers_in_this_cell,_xyz_in_Å": "the vacant site: 0.00 0.00 0.00; Zn 71: 0.77 -0.67 -1.59; O 117: -0.95 -1.28 -1.25; O 109: -1.06 -0.53 1.96; In 22: -0.59 2.14 -0.72; O 88: 0.29 2.08 1.18; In 32: 0.84 0.33 2.25; In 26: -1.18 -2.27 0.61; O 80: 0.35 1.12 -2.37; O 118: 0.98 -2.37 0.68; O 72: 2.66 0.87 1.19; O 94: 2.64 -0.65 -1.51; O 123: -2.57 2.02 0.11; In 33: -2.97 0.42 1.65; O 82: -3.22 -1.29 0.35; In 28: -2.87 -0.92 -1.95; Zn 65: 2.13 2.79 1.50; O 150: 1.17 -1.47 3.39; Zn 49: 2.04 -3.30 -0.56; In 29: 3.72 1.06 -0.78", "about_this_form": ["The film doesn't go back once this defect is undone, so its changes include a lasting rearrangement."], "nuclei": [{"nucleus": "¹⁷O of atom 150", "is": "the most changed O within 4 Å", "neighbours_(and_how_many_O_each_metal_has)": "Ga at 1.83 Å (4 O), Zn at 1.98 Å (4 O), In at 2.16 Å (5 O), In at 2.57 Å (5 O)", "from_the_defect_Å": 3.87, "in_the_perfect_film": "Ga at 1.84 Å (4 O), Zn at 1.94 Å (4 O), In at 2.13 Å (6 O)", "moved_from_there_Å": 0.47, "in_the_perfect_film_in_r²SCAN": {"C_Q_MHz": 5.1, "η": 0.98}, "C_Q_MHz": {"r²SCAN": -3.74, "LAK": -3.53, "HSE06": -3.94}, "η": {"r²SCAN": 0.46, "LAK": 0.4, "HSE06": 0.49}}, {"nucleus": "⁶⁷Zn of atom 71", "is": "the most changed metal within 4 Å", "neighbours": "O at 1.85, 1.87 and 1.99 Å; nearest metal Zn at 3.10 Å", "from_the_defect_Å": 1.89, "in_the_perfect_film": "O at 1.90, 1.94, 2.02 and 2.02 Å; nearest metal Zn at 2.83 Å", "moved_from_there_Å": 0.17, "in_the_perfect_film_in_r²SCAN": {"C_Q_MHz": -14.7, "η": 0.96}, "C_Q_MHz": {"r²SCAN": 49.1, "LAK": 50.0, "HSE06": 49.9}, "η": {"r²SCAN": 0.66, "LAK": 0.65, "HSE06": 0.72}}], "other_atoms_within_4_Å": {"columns": "the atom (and its neighbours), its distance from the defect in Å, C_Q in MHz in the perfect film in r²SCAN, the same here in r²SCAN, LAK and HSE06, and η here in r²SCAN", "rows": ["O 117 (In2Zn, was In2GaZn) 2.02 1.93 -3.82 -3.60 4.08 0.99", "O 109 (In4) 2.29 1.13 0.91 0.86 0.97 0.11", "In 22 (5 O) 2.33 189 -122 -121 -131 0.77", "O 88 (In2Zn, was In3Zn) 2.41 1.70 3.78 3.50 4.02 0.85", "In 32 (5 O, was 6 O) 2.42 -141 198 196 210 0.93", "In 26 (6 O) 2.63 137 77 76 79 0.63", "O 80 (In2Zn2) 2.64 -1.85 -3.00 -2.92 -3.17 0.74", "O 118 (InZn2, was In2Zn2) 2.65 -2.43 -3.44 -3.22 -3.68 0.89", "O 72 (In2Zn2) 3.05 3.45 3.67 3.43 3.89 0.88", "O 94 (In2Zn, was In2Zn2) 3.11 3.99 5.12 4.78 5.35 0.35", "O 123 (In3Zn) 3.27 -1.85 0.68 0.70 0.71 0.45", "In 33 (6 O) 3.42 177 238 237 250 0.28", "O 82 (In4) 3.49 -2.31 -1.24 -1.13 -1.36 0.66", "In 28 (5 O, was 6 O) 3.59 -67 -192 -190 -204 0.72", "Zn 65 (4 O) 3.82 30.2 34.8 35.5 34.9 0.24", "Zn 49 (4 O) 3.92 -26.7 -30.3 -30.7 -31.9 0.81", "In 29 (5 O) 3.95 -207 -199 -198 -212 0.34"]}, "run_times": ["r²SCAN ground state, with core levels and field gradients, in VASP, 2 runs (167 to 168 atoms): 549 to 874 s each on 16 vCPUs (AMD EPYC).", "LAK ground state, with core levels and field gradients, in VASP (167 atoms): 529 s on 16 vCPUs (AMD EPYC).", "HSE06 ground state, with core levels and field gradients, in VASP (167 atoms): 3,058 s on 16 vCPUs (Intel Xeon)."]}